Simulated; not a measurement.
{"formula": "Nb12Sn3Sb", "space_group": "Pmmm", "property": "electric field gradients and quadrupole couplings", "method": {"name": "r²SCAN", "program": "dft", "known_error": "In our tests on 74 crystals, 83 quadrupole couplings of various elements lay typically 10% from the measured ones, and within 25% four times in five, though small ones can be far off."}, "notes": ["The gradients are for atoms at rest. Vzz is the tensor's principal value of largest size. A coupling is the size of eQVzz/h, for the isotope's tabulated quadrupole moment Q (Stone, IAEA, INDC(NDS)-0833, 2021). A site's number counts its element's sites in the structure's order.", "Spin–orbit coupling is left out, which can move the gradients at and beside Sn and Sb. In our tests it moved some heavy elements' by next to nothing, and Bi's in Bi₂Se₃ by over half."], "caution": "Some of these results are doubtful; see the notes after them.", "values": {"sites": {"Nb1": {"Vzz_1e21_V_per_m2": 5.73, "asymmetry": 0.19, "isotope": "93Nb", "quadrupole_coupling_size_MHz": 44.3, "highest_NQR_line_MHz": 7.37}, "Nb2": {"Vzz_1e21_V_per_m2": 4.36, "asymmetry": 0.28, "isotope": "93Nb", "quadrupole_coupling_size_MHz": 33.7, "highest_NQR_line_MHz": 5.58}, "Nb3": {"Vzz_1e21_V_per_m2": 4.66, "asymmetry": 0.16, "isotope": "93Nb", "quadrupole_coupling_size_MHz": 36.1, "highest_NQR_line_MHz": 6.0}, "Nb4": {"Vzz_1e21_V_per_m2": 3.11, "asymmetry": 0.46, "isotope": "93Nb", "quadrupole_coupling_size_MHz": 24.0, "highest_NQR_line_MHz": 3.94}, "Nb5": {"Vzz_1e21_V_per_m2": 4.83, "asymmetry": 0.26, "isotope": "93Nb", "quadrupole_coupling_size_MHz": 37.4, "highest_NQR_line_MHz": 6.2}, "Sn1": {"Vzz_1e21_V_per_m2": 0.67, "asymmetry": 0.75}, "Sn2": {"Vzz_1e21_V_per_m2": 0.26, "asymmetry": 0.38}, "Sb": {"Vzz_1e21_V_per_m2": 0.03}}}, "structure": {"cell": {"a": 5.296, "b": 5.288, "c": 10.623}, "sites": [["Nb", "2m", 0, 0.2502, 0], ["Nb", "2n", 0, 0.2516, 0.5], ["Nb", "2s", 0.5, 0, 0.1244], ["Nb", "2s", 0.5, 0, 0.3759], ["Nb", "4x", 0.2538, 0.5, 0.251], ["Sn", "1f", 0.5, 0.5, 0], ["Sn", "2q", 0, 0, 0.25], ["Sb", "1h", 0.5, 0.5, 0.5]], "relaxed_in": "r²SCAN", "starting_structure": "a calculated one from the Materials Project"}, "ground_state": {"method": "r²SCAN", "program": "dft", "energy_above_hull_meV_per_atom": 1, "magnetic_order": "none"}, "notes_on_the_results": {"notes": ["At Sb, a coarser mesh of k-points changes the gradient by 84%.", "By Löwdin's projections, Sb's p orbital along the axis of Vzz holds 1.16 electrons, and the two across it 1.16 each on average. These counts move charge from anions to cations, so they compare only between sites with like neighbours, and to about 0.03 electron. In our tests an imbalance of under 0.2 electron followed the gradient poorly.", "At Nb1, Nb2, Nb3, Nb4, Nb5, Sn1 and Sn2, a coarser mesh of k-points may change the gradient by up to a quarter, or by 0.04 × 10²¹ V/m² where it is small.", "At Sb the asymmetry comes out as 0.58, with Vzz along a, and 121Sb's coupling and highest NQR line as 0.338 and 0.096 MHz. Only Vzz is given as a value, and it shows only that the gradient is near zero, since in a metal so small a one may be mostly the k-mesh's noise."]}, "run_times": {"this_property": ["r²SCAN single point with electric field gradients, 2 runs (16 atoms): 11 s (294 k-points) and 18 s (648 k-points) on 16 vCPUs (AMD EPYC).", "r²SCAN single point (16 atoms, 294 k-points): 22 s on 16 vCPUs (AMD EPYC).", "Together these used 14 vCPU-minutes."]}}